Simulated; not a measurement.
{"formula": "BaSr2Au", "space_group": "R-3m", "property": "Mössbauer parameters", "of": {"nucleus": "197Au"}, "method": {"name": "r²SCAN", "program": "dft", "known_error": "Those of linear gold(I) were 11 to 38% too small, and those of square-planar gold(III) up to 1.9 mm/s off, most of all where the measured one is near zero. These runs use the DFT code's usual PAW data, as the ground state did."}, "notes": ["The hyperfine field rests on the calculated magnetic order, leaves out its orbital and dipolar parts, which can be as large, and isn't given as a value. It has hardly been tested at this nucleus, and may be several times off.", "Spin–orbit coupling is left out, which can move the gradients at and beside Au. In our tests it moved some heavy elements' by next to nothing, and Bi's in Bi₂Se₃ by over half.", "The gradients are those of the magnetic state, whose order, uneven filling of the orbitals or slight distortion can give a site a gradient or an asymmetry that the structure's symmetry forbids.", "The line was fitted to shifts from −1.47 to +2.45 mm/s, so one outside that range may be further off.", "The remaining notes are on the crystal's structure and ground state.", "r²SCAN can give a metal moments that are too large, or that the real one lacks, and can choose the wrong order."], "structure": {"cell": {"a": 4.522, "c": 33.134}, "sites": [["Ba", "3a", 0, 0, 0], ["Sr", "6c", 0, 0, 0.2185], ["Au", "3b", 0, 0, 0.5]], "relaxed_in": "r²SCAN", "starting_structure": "a calculated one from the Alexandria database"}, "values": {"sites": {"Au": {"isomer_shift_mm_per_s": null, "quadrupole_splitting_mm_per_s": 0.26, "Vzz_1e21_V_per_m2": 2.43, "asymmetry": 0, "Vzz_axis": "along c", "contact_hyperfine_field_T": null}}}, "ground_state": {"method": "r²SCAN", "program": "dft", "energy_above_hull_meV_per_atom": null, "magnetic_order": "antiferromagnetic"}, "notes_on_the_results": {"notes": ["The parameters are for atoms at rest. Velocities are for the γ ray of 77.3 keV. The splitting has the sign of eQVzz, for the ground level's tabulated quadrupole moment Q of +547 mb (Stone, IAEA, INDC(NDS)-0833, 2021).", "At Au the isomer shift comes out as +8.78 mm/s.", "At Au the calculation gives a contact hyperfine field of zero.", "The isomer shift is against a source in Pt, from the density at the nucleus by a straight line that is fitted to the measured shifts of 12 sites. It misses those by nearly a fifth of their range, so the shift isn't given as a value.", "The remaining notes are on the crystal's structure and ground state.", "We don't give the energy above the hull, which is in doubt."]}, "run_times": {"this_property": ["r²SCAN single point with electric field gradients (8 atoms, 1,323 k-points, spin-polarised): 2.5 min on 16 vCPUs (Intel Xeon).", "r²SCAN single point with electric field gradients on a coarser k-mesh as a check (8 atoms, 529 k-points, spin-polarised): 7.0 min on 4 vCPUs (Intel Xeon).", "Together these used 67 vCPU-minutes."]}}